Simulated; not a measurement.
{"formula": "Rb2NiBr2Cl4", "space_group": "I4/mmm", "property": "electric field gradients and quadrupole couplings", "method": {"name": "r²SCAN+U+rVV10 (U = 2.4 eV on Ni)", "program": "our DFT code", "known_error": "In our tests on 74 crystals, none a known magnet or with a U, 83 quadrupole couplings lay typically 10% from the measured ones, but small ones can be far off, and in four salts with nearly degenerate d orbitals Fe's Mössbauer splittings were mostly 1.6 to 3 times too large."}, "notes": ["The gradients are for atoms at rest. Vzz is the tensor's principal value of largest size. A coupling is the size of eQVzz/h, for the isotope's tabulated quadrupole moment Q (Stone, IAEA, INDC(NDS)-0833, 2021).", "The gradient at Ni is less sure than the known error says. In our repeats of gradients over 0.3 × 10²¹ V/m² that passed our other checks, our DFT code's and VASP's sizes differed by over a quarter at 17 of 48 sites of Ni and 12 of 44 of Ir, against 4% of all others.", "The remaining notes are on the crystal's structure and ground state.", "In a compound of low-spin Fe, Co or Ni without moments, the gap in r²SCAN+U+rVV10 can be too wide as well as too narrow."], "values": {"sites": {"Rb": {"Vzz_1e21_V_per_m2": 0.46, "asymmetry": 0.0, "isotope": "87Rb", "quadrupole_coupling_size_MHz": 1.49, "highest_NQR_line_MHz": 0.746}, "Ni": {"Vzz_1e21_V_per_m2": -1.22, "asymmetry": 0.0, "isotope": "61Ni", "quadrupole_coupling_size_MHz": 4.79, "highest_NQR_line_MHz": 2.4}, "Br": {"Vzz_1e21_V_per_m2": 57.9, "asymmetry": 0.0, "isotope": "79Br", "quadrupole_coupling_size_MHz": 432, "highest_NQR_line_MHz": 216}, "Cl": {"Vzz_1e21_V_per_m2": 26.0, "asymmetry": 0.01, "Vzz_axis": "at right angles to c (towards a neighbouring Ni)", "isotope": "35Cl", "quadrupole_coupling_size_MHz": 51.3, "highest_NQR_line_MHz": 25.7}}}, "structure": {"cell": {"a": 7.087, "c": 9.48}, "sites": [["Rb", "4d", 0, 0.5, 0.25], ["Ni", "2a", 0, 0, 0], ["Br", "4e", 0, 0, 0.2534], ["Cl", "8h", 0.2227, 0.2227, 0]], "relaxed_in": "r²SCAN+U+rVV10 (U = 2.4 eV on Ni)", "starting_structure": "a calculated one from the Alexandria database"}, "ground_state": {"method": "r²SCAN+U+rVV10", "program": "our DFT code", "energy_above_hull_meV_per_atom": 150, "magnetic_order": "none"}, "notes_on_the_results": {"notes": ["Among the atoms of Cl, Vzz lies along 2 different directions.", "By Löwdin's projections, Cl's p orbital along the axis of Vzz holds 1.54 electrons, and the two across it 1.96 each on average. These counts move charge from anions to cations, so they compare only between sites with like neighbours, and to about 0.03 electron. In our tests such counts followed large changes of a gradient, but not always those of about 10%."]}, "run_times": {"this_property": ["Our DFT code, r²SCAN+U+rVV10 single point with electric field gradients (9 atoms, 192 k-points): 25 s on 4 vCPUs (Intel Xeon).", "Our DFT code, r²SCAN+U+rVV10 single point (9 atoms, 192 k-points): 29 s on 4 vCPUs (Intel Xeon).", "Together these used 3.6 vCPU-minutes."]}}